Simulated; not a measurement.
{"material": "amorphous Sn₆₈Zr₁₈In₁₄ oxide", "family": "amorphous oxide semiconductors", "design": {"base": "Sn", "second": "Zr", "second_percent": 18, "third": "In", "third_percent": 14, "fourth": null, "fourth_percent": 0}, "nominal_atomic_percent": {"In": 4.78, "O": 65.87, "Sn": 23.21, "Zr": 6.14}, "method": "One cell of this glass, which learned potentials quenched from the melt and DFT then relaxed. One cell's values scatter about the glass's. Springs kept the hot anions from pairing. So fast a quench leaves more disorder than a real glass has, and the composition may really crystallise or unmix. VASP then calculated the cells in r²SCAN+rVV10 at one k-point, without spin. A cell counts as relaxed if no force is over 0.15 eV/Å. A learned potential proposes how the ions follow a strain or a field, and directions in which it slides are pinned. That can leave one cell's modulus a fifth too high. The moduli are Voigt's averages, an upper bound. Neighbours are counted within 1.32 times the cation's usual distance to its three nearest anions, and their means are over the cations. The mean bond length averages each kind of bond's median. The formation energy is from the elements' crystals and molecules, whose runs had their own cutoff and k-meshes, with no correction. The electrons' responses are plain r²SCAN's. The spectrum is of independent electrons on a finer mesh, with the empty bands raised by HSE06's shift. Tauc's line is fitted where α is 30,000 to 200,000 per cm, and no gap is given where it ends well below the cells' lowest transitions. The index is at 633 nm, from ε∞ in a finite field, with that spectrum's dispersion.", "check_against_measurements": {"summary": "Against measurements on dense films and bulk glasses of oxides and oxynitrides, this method's mean error, and its root-mean-square error in a change, were: density 1% low and 5% (45 cases); Young's modulus 18% low and 21% (29 cases); index 1% high and 3% (34 cases); dielectric constant κ 3% low and 37% (76 cases); Tauc gap 13% low and 23% (31 cases, and 1 with no value). Over amorphous materials of all sorts, they were 1% high and 2% for 50 bond lengths, and 1% high and 13% for 53 coordination numbers. No formation energy or thermal conductivity was compared.", "properties": {"density": {"bar": "met", "least_change_taken_as_resolved": "12%"}, "Young's modulus": {"bar": "missed, with an error in a change of 21% (23% among films), against a bar of 11% and 64% for predicting no change", "least_change_taken_as_resolved": "26%"}, "refractive index": {"bar": "missed, with an error in a change of 4.1% among films, against a bar of 3.5% and 19% for predicting no change", "least_change_taken_as_resolved": "7%"}, "dielectric constant κ": {"bar": "missed, with an error in a change of 37% (45% among films), against a bar of 15% and 90% for predicting no change", "least_change_taken_as_resolved": "57%"}, "mean bond length": {"bar": "missed, with an error in a change of 2.7% among films, against a bar of 2% and 22% for predicting no change", "least_change_taken_as_resolved": "4%"}, "mean coordination number": {"bar": "missed, with an error in a change of 13% (15% among films), against a bar of 10% and 69% for predicting no change", "least_change_taken_as_resolved": "17%"}}}, "atoms_in_the_cell": {"In": 4, "O": 66, "Sn": 24, "Zr": 6}, "density_g_per_cm3": 6.335, "youngs_modulus_gpa": 139.955, "mean_coordination": 5.941, "mean_bond_length_angstrom": 2.092, "formation_energy_ev_per_atom": -2.086, "bulk_modulus_gpa": 128.69, "shear_modulus_gpa": 53.064, "failures": [], "structure_from_the_learned_potential": {"cubic_cell_side_angstrom": 10.887, "positions_angstrom": {"In": [[6.998, 4.486, 7.132], [5.059, 10.64, 7.879], [2.393, 9.507, 9.203], [10.463, 0.043, 9.231]], "O": [[0.334, 1.073, 0.082], [3.153, 6.78, 7.159], [4.948, 5.58, 3.584], [8.824, 3.613, 10.785], [2.074, 9.553, 2.934], [0.386, 3.878, 9.188], [4.263, 5.324, 8.789], [4.093, 1.134, 6.576], [4.622, 3.002, 1.61], [3.175, 9.523, 7.255], [4.709, 10.053, 1.25], [0.36, 9.038, 8.407], [6.508, 4.579, 0.953], [9.935, 6.802, 3.687], [6.744, 0.201, 5.413], [3.948, 8.127, 9.795], [8.812, 4.476, 2.213], [2.092, 2.279, 4.656], [10.45, 3.473, 3.687], [8.754, 1.032, 1.875], [6.014, 8.767, 7.762], [0.25, 2.582, 6.519], [0.652, 3.438, 0.824], [1.27, 6.55, 9.772], [2.576, 4.464, 10.417], [9.432, 0.182, 7.369], [10.426, 9.003, 2.204], [4.503, 8.538, 4.937], [9.214, 9.805, 4.467], [1.504, 0.855, 8.638], [2.428, 6.956, 4.195], [8.617, 2.999, 7.925], [3.905, 2.494, 10.098], [0.758, 8.416, 5.35], [6.394, 3.978, 9.146], [8.943, 4.918, 6.194], [9.006, 1.611, 4.978], [4.529, 3.273, 4.2], [7.406, 7.95, 4.441], [5.943, 6.207, 6.647], [0.737, 5.529, 7.003], [4.208, 0.63, 3.665], [8.788, 0.963, 10.052], [4.36, 6.1, 0.724], [6.662, 9.396, 10.371], [10.269, 6.345, 0.766], [2.645, 1.225, 1.384], [6.465, 1.357, 0.239], [7.179, 5.018, 4.234], [0.256, 1.192, 2.755], [6.578, 2.768, 6.15], [8.805, 8.375, 7.299], [7.398, 9.84, 2.324], [8.915, 6.673, 9.553], [6.7, 2.01, 3.416], [2.366, 4.518, 2.402], [0.872, 0.185, 5.824], [7.601, 7.254, 1.403], [6.316, 6.904, 9.709], [4.673, 7.895, 2.416], [2.525, 3.217, 7.938], [9.212, 9.296, 10.249], [6.721, 1.004, 8.293], [1.128, 9.326, 0.008], [1.754, 7.007, 1.693], [3.967, 10.834, 9.63]], "Sn": [[10.642, 7.806, 10.1], [4.491, 0.991, 0.393], [0.813, 7.869, 3.325], [1.163, 5.365, 0.649], [7.713, 8.27, 8.948], [3.434, 6.229, 2.541], [2.682, 8.173, 5.871], [0.991, 10.67, 1.538], [0.128, 1.742, 4.681], [8.594, 8.251, 2.908], [10.329, 4.113, 7.447], [3.045, 2.652, 2.931], [7.833, 10.684, 0.482], [6.092, 3.887, 2.854], [4.867, 7.137, 8.226], [8.322, 5.564, 0.479], [5.307, 1.652, 5.033], [4.102, 9.646, 3.151], [2.115, 1.589, 6.796], [5.913, 6.839, 4.741], [7.975, 0.415, 3.7], [7.952, 1.361, 6.739], [7.541, 2.452, 9.681], [9.188, 4.966, 4.164]], "Zr": [[1.748, 2.514, 10.006], [4.761, 4.366, 10.523], [10.111, 9.458, 6.319], [2.178, 5.202, 8.345], [5.312, 8.025, 0.406], [9.887, 2.746, 1.639]]}}, "structure_relaxed_by_dft": {"cubic_cell_side_angstrom": 10.879, "positions_angstrom": {"In": [[6.994, 4.489, 7.137], [5.066, 10.632, 7.86], [2.395, 9.498, 9.187], [10.45, 0.038, 9.22]], "O": [[0.313, 1.07, 0.086], [3.143, 6.788, 7.159], [4.953, 5.584, 3.567], [8.82, 3.592, 10.793], [2.078, 9.547, 2.922], [0.382, 3.899, 9.192], [4.266, 5.309, 8.771], [4.094, 1.153, 6.583], [4.608, 3.013, 1.607], [3.173, 9.535, 7.233], [4.708, 10.061, 1.258], [0.357, 9.018, 8.391], [6.511, 4.575, 0.961], [9.938, 6.801, 3.68], [6.728, 0.199, 5.413], [3.936, 8.114, 9.784], [8.844, 4.488, 2.204], [2.085, 2.302, 4.666], [10.433, 3.457, 3.69], [8.753, 1.014, 1.877], [6.012, 8.754, 7.76], [0.231, 2.568, 6.53], [0.666, 3.435, 0.832], [1.274, 6.55, 9.753], [2.578, 4.465, 10.41], [9.429, 0.178, 7.352], [10.422, 9.011, 2.191], [4.504, 8.529, 4.93], [9.206, 9.797, 4.453], [1.503, 0.847, 8.645], [2.427, 6.951, 4.194], [8.618, 2.996, 7.925], [3.906, 2.496, 10.079], [0.753, 8.416, 5.336], [6.408, 3.984, 9.152], [8.942, 4.928, 6.188], [8.997, 1.611, 4.97], [4.519, 3.283, 4.206], [7.417, 7.93, 4.438], [5.936, 6.202, 6.64], [0.757, 5.515, 6.967], [4.181, 0.639, 3.686], [8.771, 0.94, 10.036], [4.356, 6.096, 0.724], [6.652, 9.392, 10.362], [10.265, 6.35, 0.76], [2.633, 1.225, 1.369], [6.455, 1.352, 0.237], [7.181, 5.006, 4.227], [0.263, 1.189, 2.761], [6.581, 2.779, 6.138], [8.781, 8.357, 7.291], [7.361, 9.829, 2.334], [8.91, 6.645, 9.532], [6.68, 1.999, 3.4], [2.355, 4.518, 2.412], [0.887, 0.175, 5.815], [7.6, 7.248, 1.407], [6.31, 6.885, 9.712], [4.653, 7.899, 2.404], [2.51, 3.202, 7.946], [9.204, 9.273, 10.256], [6.722, 1.005, 8.284], [1.133, 9.314, 0.005], [1.746, 6.999, 1.691], [3.977, 10.813, 9.616]], "Sn": [[10.636, 7.8, 10.088], [4.48, 0.991, 0.377], [0.814, 7.866, 3.317], [1.161, 5.367, 0.632], [7.704, 8.249, 8.951], [3.426, 6.225, 2.541], [2.677, 8.173, 5.863], [0.98, 10.657, 1.535], [0.13, 1.733, 4.688], [8.594, 8.254, 2.899], [10.326, 4.119, 7.442], [3.033, 2.653, 2.931], [7.817, 10.674, 0.489], [6.079, 3.883, 2.857], [4.864, 7.129, 8.221], [8.318, 5.556, 0.479], [5.298, 1.662, 5.038], [4.102, 9.65, 3.157], [2.11, 1.578, 6.797], [5.915, 6.829, 4.737], [7.961, 0.414, 3.698], [7.954, 1.367, 6.731], [7.542, 2.444, 9.677], [9.187, 4.967, 4.161]], "Zr": [[1.747, 2.515, 10.005], [4.769, 4.364, 10.52], [10.095, 9.43, 6.313], [2.187, 5.2, 8.327], [5.297, 8.031, 0.409], [9.895, 2.739, 1.644]]}}, "run_times": ["melt and quench on the learned potential PET-MAD-S 1.6 (with VASP's single points, to correct its pressure), 6 runs (97 to 102 atoms): 2,110 to 4,504 s each on 16 vCPUs (AMD EPYC, Intel Xeon).", "r²SCAN+rVV10 relaxation in VASP, 6 runs (97 to 102 atoms): 260 to 833 s each on 16 vCPUs (AMD EPYC).", "r²SCAN response to a field in VASP, 4 runs (97 to 102 atoms): 1,200 to 3,153 s each on 16 vCPUs (AMD EPYC, Intel Xeon).", "r²SCAN+rVV10 force constants in VASP, 4 runs (97 to 102 atoms): 614 to 1,512 s each on 16 vCPUs (AMD EPYC).", "r²SCAN+rVV10 elastic constants in VASP, 6 runs (97 to 102 atoms): 731 to 2,688 s each on 16 vCPUs (AMD EPYC, Intel Xeon).", "HSE06 levels in VASP, 4 runs (97 to 102 atoms): 146 to 408 s each on 16 vCPUs (AMD EPYC, Intel Xeon).", "r²SCAN optical spectrum in VASP, 4 runs (97 to 102 atoms): 1,002 to 2,223 s each on 16 vCPUs (AMD EPYC, Intel Xeon)."]}